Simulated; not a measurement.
{"formula": "Zn4SeS3", "space_group": "R3m", "property": "point defect", "of": {"defect": "Se on S's site", "site": ["S", "3a", 0, 0, 0.0615]}, "method": {"name": "r²SCAN supercell at one k-point, searched from several starting structures in PBEsol, corrected for its size, and set against HSE06's band edges", "program": "VASP 6.6.1, with our DFT code for the band edges and the permittivity, and pydefect 0.10.1 for the correction", "known_error": "This sort of defect wasn't checked systematically, but donors' levels deeper than 0.1 eV were 0.4 eV from measured ones on average, and anion vacancies' 0.6 eV; formation energies were 0.5 eV off for Schottky and Frenkel pairs, nearly all in halides, and a like calculation of neutral oxygen vacancies was 0.8 eV off."}, "notes": ["Charges from +2 to −2 were calculated, in a supercell of 56 atoms whose images lie 10.2 Å apart. There, at one mean-value k-point, away from Γ, VASP relaxed 17 defect structures with PBEsol, and then, with r²SCAN, the best at each charge that the defect held. A relaxation stops, often at its first step in the second functional, once it is predicted to gain under 4 meV more in the first or 8 meV in the second, and that gain is counted. One that runs out of steps may have up to 50 meV left. The size correction (after Kumagai and Oba) uses a static permittivity of 8.8. Of three sites it is on the one that is lowest at a charge of 0, by 0.00 and 0.00 eV in PBEsol. Its other charges were started only there, and on another site its levels may differ.", "An electron that might trap itself beside it wasn't sought. Only the nearest neighbours are listed, so longer bonds may be left out. HSE06 often makes so wide a gap too narrow, by a few tenths of an eV or, in the widest, by over 2 eV, so levels may lie further from one edge or both than is given, and one just inside the true gap may be missed. The edges' error also passes into the formation energies of charged states, and of those with a shallow or localised carrier.", "The remaining notes are on the crystal's structure and ground state.", "The gap in r²SCAN is typically 20 to 30% too narrow, by our tests."], "caution": "Some of these results are doubtful; see the notes after them.", "values": {"host_band_gap_eV": 2.72, "stable_charges": [0], "transition_levels": [], "formation_energy_with_fermi_level_at_valence_band_top_eV": {"0": 0.02}, "formation_energy_with_fermi_level_in_mid_gap_eV": 0.02, "growth_for_these_energies": {"favours_the_defect": "most", "chemical_potentials_from_elements_at_0_K_eV": {"Se": 0.0, "S": -0.26}, "in_equilibrium_with": ["the phases into which the crystal would decompose, in its place", "solid ZnSe from the Materials Project"]}}, "structure": {"cell": {"a": 3.859, "c": 37.837}, "sites": [["Zn", "3a", 0, 0, 0], ["Zn", "3a", 0, 0, 0.2445], ["Zn", "3a", 0, 0, 0.4963], ["Zn", "3a", 0, 0, 0.748], ["Se", "3a", 0, 0, 0.3092], ["S", "3a", 0, 0, 0.0615], ["S", "3a", 0, 0, 0.558], ["S", "3a", 0, 0, 0.8097]], "relaxed_in": "r²SCAN", "starting_structure": "a calculated one from the Alexandria database"}, "ground_state": {"method": "r²SCAN", "program": "our DFT code", "energy_above_hull_meV_per_atom": 10, "magnetic_order": "none"}, "notes_on_the_results": {"notes": ["Aligned by the mean electrostatic potential, HSE06's valence-band top lies 0.37 eV below r²SCAN's, and its conduction-band bottom 0.21 eV above r²SCAN's, whose gap is 2.14 eV with the supercell's settings. Unless it is said below, a deep level stays put while those edges move, so its depth changes by that edge's shift.", "The defect is neutral at every Fermi level, with no level in the gap.", "At a charge of 0, it has 4 Zn at 2.44 Å, where S had 4 Zn at 2.33 to 2.35 Å.", "These energies put the crystal 10 meV per atom above its competing phases of other formulas, which is within the functional's error, so it is taken as level with them, which narrows the chemical potentials' range or fixes them.", "With the Fermi level at the valence-band top, the formation energy is 1.58 eV at a charge of +2. By these runs that charge is never stable, and in a larger cell the defect may not keep it."]}, "run_times": {"this_property": ["Our DFT code, r²SCAN single point (8 atoms, 100 k-points): 6 s on 4 vCPUs (AMD EPYC).", "Our DFT code, HSE06 single point (8 atoms, 100 k-points): 10 min on 16 vCPUs (AMD EPYC).", "Our DFT code, r²SCAN single point with band energies (8 atoms, 128 k-points, bands at 4 k-points): 7 s on 4 vCPUs (Intel Xeon 6975P-C).", "Our DFT code, r²SCAN DFPT Γ-point phonons, permittivity and Born charges with their ground state (8 atoms, 98 k-points, 392-point k-mesh for the density and further k-points of its own for the field's response): 34 s on 16 vCPUs (AMD EPYC).", "pydefect, finite-size charge corrections, 14 runs: 2 to 3 s each on 4 vCPUs (AMD EPYC), summing to 40 s.", "Its runs, timed or not, include those on the perfect crystal, and any on an element, but not those behind its hull of competing phases."]}}